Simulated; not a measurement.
{"formula": "Cs3PaSn2Te6", "space_group": "C2/m", "property": "Bader charges", "method": {"name": "r²SCAN+rVV10, with Bader's analysis of the density", "program": "our DFT code", "known_error": "In our tests on over 100 crystals, our DFT code's and VASP's mean charges of an element differed by 0.01 e in the median, and by about 0.3 e at most, in perchlorates, where our DFT code's match a calculation with all the electrons."}, "notes": ["A Bader charge is not an oxidation state: in a salt it's usually smaller, and in an alloy it also counts how the atoms share the space.", "Our own script averages the atoms' charges, and gives any maximum of the density on a bond between two like atoms of a non-metal or metalloid to those atoms.", "The values leave out spin–orbit coupling.", "The remaining notes are on the crystal's structure and ground state.", "Few compounds of Pa have been made, so a missing competing phase is likelier than usual.", "Without spin–orbit coupling, a narrow gap in r²SCAN+rVV10 of a compound of Sb, Te, Hg or Tl can be too wide as well as too narrow.", "With spin–orbit coupling a gap in r²SCAN+rVV10 is usually too narrow, so it needn't be nearer the real one than the gap without."], "structure": {"cell": {"a": 8.022, "b": 13.857, "c": 9.075, "beta": 106.95}, "sites": [["Cs", "2a", 0, 0, 0], ["Cs", "4g", 0, 0.3249, 0], ["Pa", "2d", 0, 0.5, 0.5], ["Sn", "4h", 0, 0.1654, 0.5], ["Te", "4i", 0.2479, 0, 0.692], ["Te", "8j", 0.2206, 0.3414, 0.6877]], "relaxed_in": "r²SCAN+rVV10", "starting_structure": "a calculated one from the Alexandria database"}, "values": {"mean_charges_e": {"Cs": 0.75, "Pa": 1.9, "Sn": 0.77, "Te": -0.95}, "mean_basin_volumes_Å3": {"Cs": 40.8, "Pa": 22.7, "Sn": 26.6, "Te": 47.3}}, "ground_state": {"method": "r²SCAN+rVV10", "program": "our DFT code", "energy_above_hull_meV_per_atom": 0, "magnetic_order": "none"}, "run_times": {"this_property": ["Our DFT code, r²SCAN+rVV10 single point with Bader charges (12 atoms, 100 k-points): 31 s on 16 vCPUs (Intel Xeon)."]}}